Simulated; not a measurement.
{"formula": "CsK2CuO2", "space_group": "I4/mmm", "property": "relaxed structure and formation energy", "method": {"name": "r²SCAN", "program": "dft", "known_error": "On oxides and halides in our tests, it missed measured formation enthalpies by 0.07 eV per atom and volumes by 1% on average. Its competing phases and elements may have used any of our builds. Put on one zero, their energies agreed within 0.13 meV per atom in nine of ten, but about one magnetic run in fifty ended in another state."}, "notes": ["The hull is built from a list of measured and predicted phases of these elements, in the same method. Most of those were relaxed by a learned potential and then loosely by DFT, which in a few left the potential's cell as it was.", "In our tests the cohesive energies of 22 transition metals missed by 0.4 eV per atom on average, and a compound carries its elements' errors in proportion.", "The formation energy is relative to bcc Cs, bcc K, fcc Cu and O₂ molecules.", "r²SCAN binds monovalent Cu in oxides too weakly against divalent Cu and the metal, by about 0.1 eV for each Cu atom in our test against measurement. So it makes Cu₂O unstable against CuO and Cu, though the real one is stable.", "r²SCAN puts Cu's and Ag's filled d levels too high, so such a compound's gap is typically 0.8 to 1.5 eV too narrow, and can close."], "structure": {"cell": {"a": 5.274, "c": 9.666}, "sites": [["Cs", "2a", 0, 0, 0], ["K", "4d", 0, 0.5, 0.25], ["Cu", "2b", 0, 0, 0.5], ["O", "4e", 0, 0, 0.3155]], "relaxed_in": "r²SCAN", "before_relaxation": {"source": "a calculated one, made by putting other elements into a structure from the Materials Project or the Crystallography Open Database and relaxing it with the learned potential PET-OMat", "space_group": "I4mm", "cell": {"a": 4.98, "c": 11.573}, "sites": [["Cs", "2a", 0, 0, 0], ["K", "4b", 0, 0.5, 0.2351], ["Cu", "2a", 0, 0, 0.4744], ["O", "2a", 0, 0, 0.318], ["O", "2a", 0, 0, 0.6311]]}}, "values": {"formation_energy_eV_per_atom": -1.176, "energy_above_hull_meV_per_atom": 14, "cohesive_energy_eV_per_atom": 3.17, "band_gap_eV": 1.83, "gap_is_direct": false, "least_direct_gap_eV": 1.93, "density_g_per_cm3": 3.79, "volume_Å3_per_atom": 22.41, "magnetic_order": "none", "dimensions_of_bonding": 3, "is_polar": false, "nearest_neighbours_Å": {"Cu–O": 1.78, "K–O": 2.71, "Cs–O": 3.05}, "neighbours": {"Cs": "2 O at 3.05 Å (180° apart) [8 more O at 4.13 Å]", "K": "4 O at 2.71 Å [KO₄, with angles of 93 and 153°]", "Cu": "2 O at 1.78 Å (180° apart)", "O": "1 Cu at 1.78 Å, 4 K at 2.71 Å and 1 Cs at 3.05 Å [OCuK₄Cs octahedron, angles 77 to 103°]"}, "shortest_distances_of_other_pairs_Å": {"Cs–K": 3.58, "K–Cu": 3.58, "Cs–Cu": 3.73, "K–K": 3.73}, "lowest_mixture_of_other_formulas": [{"formula": "Cs3K9Cu4O8", "space_group": "Pm", "share_of_atoms": 0.889, "formation_energy_eV_per_atom": -1.187, "structure_is_from": "our own calculations"}, {"formula": "Cs3CuO2", "space_group": "P2_1/c", "share_of_atoms": 0.111, "formation_energy_eV_per_atom": -1.146, "structure_is_by_analogy": true}], "energy_above_that_mixture_meV_per_atom": 7}, "notes_on_the_results": {"notes": ["DFT reaches this structure both by itself and after a learned potential has taken the relaxation's first steps. No distortion of lower symmetry was looked for, except any that an order of spins or orbitals brings, so the crystal may be unstable against one.", "The crystal's relaxation began in space group I4mm with 6 atoms in the primitive cell, and ended within 0.03 Å of the higher symmetry of space group I4/mmm.", "The crystal lies 14 meV per atom above another structure of this formula, one from our own calculations in space group Pnma. That structure has a formation energy of −1.189 eV per atom and 22.3 Å³ per atom, and is listed with 24 atoms in its primitive cell. On its own mesh of k-points, that structure's gap is 2.2 eV in r²SCAN.", "No moments survive from a start with parallel spins.", "The band gap is indirect, from the zone-boundary point k = (0, 0, 1) to a point near k = (0.5, 0, 0). The least direct gap lies at a point near k = (0.51, 0, 0). Here k is in the reciprocal axes of the conventional cell."]}, "run_times": {"relaxation_and_ground_state": ["r²SCAN single point, 2 runs (6 atoms, 75 k-points, spin-polarised): 11 s each on 4 vCPUs (Intel Xeon).", "r²SCAN relaxation, 5 runs (6 atoms): from 10 s (75 k-points, 2 steps) to 20 s (288 k-points, 2 steps) on 4 vCPUs (Intel Xeon), summing to 67 s.", "r²SCAN single point with band energies, 2 runs (6 atoms, 75 k-points): 8 s (bands at 11 k-points) and 13 s (bands at 61 k-points) on 4 vCPUs (Intel Xeon).", "Together these used 7.3 vCPU-minutes."]}}